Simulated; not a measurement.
{"formula": "MnNi4Zn3", "space_group": "R-3m", "property": "electric field gradients and quadrupole couplings", "method": {"name": "r²SCAN", "program": "our DFT code", "known_error": "In our tests on 74 crystals, none a known magnet or with a U, 83 quadrupole couplings lay typically 10% from the measured ones, but small ones can be far off, and in four salts with nearly degenerate d orbitals Fe's Mössbauer splittings were mostly 1.6 to 3 times too large."}, "notes": ["The gradients are for atoms at rest. Vzz is the tensor's principal value of largest size. A coupling is the size of eQVzz/h, for the isotope's tabulated quadrupole moment Q (Stone, IAEA, INDC(NDS)-0833, 2021). A site's number counts its element's sites in the structure's order.", "The gradients are those of the magnetic state, whose order, uneven filling of the orbitals or slight distortion can give a site a gradient or an asymmetry that the structure's symmetry forbids. Where it makes a site's atoms differ, the largest is given. An NQR line leaves out the hyperfine field of that order, which would split it.", "The remaining notes are on the crystal's structure and ground state.", "r²SCAN can give a metal moments that are too large, or that the real one lacks, and can choose the wrong order."], "caution": "Some of these results are doubtful; see the notes after them.", "values": {"sites": {"Mn": {"Vzz_1e21_V_per_m2": -0.46, "asymmetry": 0.0, "Vzz_axis": "along c (towards a neighbouring Ni)", "isotope": "55Mn", "quadrupole_coupling_size_MHz": 3.64, "highest_NQR_line_MHz": 1.09}, "Ni1": {"Vzz_1e21_V_per_m2": 0.4, "asymmetry": 0.0, "isotope": "61Ni", "quadrupole_coupling_size_MHz": 1.58, "highest_NQR_line_MHz": 0.791}, "Ni2": {"Vzz_1e21_V_per_m2": -0.01}, "Zn1": {"Vzz_1e21_V_per_m2": 0.38, "asymmetry": 0.0, "isotope": "67Zn", "quadrupole_coupling_size_MHz": 1.12, "highest_NQR_line_MHz": 0.335}, "Zn2": {"Vzz_1e21_V_per_m2": 0.12, "asymmetry": 0.0, "isotope": "67Zn", "quadrupole_coupling_size_MHz": 0.352, "highest_NQR_line_MHz": 0.105}}}, "structure": {"cell": {"a": 4.051, "c": 19.844}, "sites": [["Mn", "3a", 0, 0, 0], ["Ni", "6c", 0, 0, 0.1257], ["Ni", "6c", 0, 0, 0.376], ["Zn", "3b", 0, 0, 0.5], ["Zn", "6c", 0, 0, 0.2511]], "relaxed_in": "r²SCAN", "starting_structure": "a calculated one from the Alexandria database"}, "ground_state": {"method": "r²SCAN", "program": "our DFT code", "energy_above_hull_meV_per_atom": 16, "magnetic_order": "ferromagnetic"}, "notes_on_the_results": {"notes": ["By Löwdin's projections, Mn's d orbitals hold 5.68 electrons, and dxy + dx²−y² − (dxz + dyz)/2 − dz² is 0.00, with z along the axis of Vzz. These counts move charge from anions to cations, so they compare only between sites with like neighbours, and to about 0.03 electron. A positive imbalance makes Vzz more positive, but uneven p orbitals, which aren't counted, often outweigh it.", "The gradient at Ni1 and Ni2 is less sure than the known error says. In our repeats of gradients over 0.3 × 10²¹ V/m² that passed our other checks, our DFT code's and VASP's sizes differed by over a quarter at 17 of 48 sites of Ni and 12 of 44 of Ir, against 4% of all others.", "At Ni1, Ni2, Zn1 and Zn2, a coarser mesh of k-points may change the gradient by up to a quarter, or by 0.04 × 10²¹ V/m² where it is small.", "At Ni2 the asymmetry comes out as 0.00, and 61Ni's coupling and highest NQR line as 0.045 and 0.023 MHz. Only Vzz is given as a value, and it shows only that the gradient is near zero, since in a metal so small a one may be mostly the k-mesh's noise."]}, "run_times": {"this_property": ["Our DFT code, r²SCAN single point with electric field gradients, 2 runs (8 atoms, spin-polarised): 45 s (2,048 k-points) and 79 s (4,000 k-points) on 16 vCPUs (AMD EPYC).", "Our DFT code, r²SCAN single point (8 atoms, 864 k-points, spin-polarised): 82 s on 4 vCPUs (AMD EPYC).", "Together these used 39 vCPU-minutes."]}}